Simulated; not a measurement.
{"formula": "Ba2Zr7O16", "space_group": "R-3", "property": "point defect", "of": {"defect": "Mn on Zr's site", "site": ["Zr", "3a", 0, 0, 0]}, "method": {"name": "HSE06 supercell at one k-point, with the atoms held where r²SCAN left them after a search in PBEsol, and corrected for its size", "program": "VASP 6.6.1, with our DFT code for the band gap and the permittivities, and pydefect 0.10.1 for the correction", "known_error": "Twelve levels of V to Ni in five semiconductors, none an oxide or halide, lay 0.2 eV too near the valence band on average and up to 0.75."}, "notes": ["Where Mn has a partly filled d or f shell, its levels are less sure, since its structures and spins come from semilocal functionals, and a hybrid too can misplace such a shell.", "Only the nearest neighbours are listed, so longer bonds may be left out.", "The remaining notes are on the crystal's structure and ground state.", "The gap in r²SCAN is typically 20 to 30% too narrow, by our tests."], "caution": "Some of these results are doubtful; see the notes after them.", "structure": {"cell": {"a": 6.479, "c": 27.197}, "sites": [["Ba", "6c", 0, 0, 0.3337], ["Zr", "3a", 0, 0, 0], ["Zr", "18f", 0.0021, 0.3689, 0.8837], ["O", "6c", 0, 0, 0.2342], ["O", "6c", 0, 0, 0.4315], ["O", "18f", 0.0054, 0.2693, 0.9551], ["O", "18f", 0.0132, 0.2889, 0.1374]], "relaxed_in": "r²SCAN", "starting_structure": "a calculated one from the Materials Project"}, "values": {"host_band_gap_eV": 5.42, "stable_charges": [2, 0, -1, -2], "further_charges_may_be_stable": true, "transition_levels": [{"charges": "+2/0", "above_valence_band_eV": 0.62, "below_conduction_band_eV": 4.8}, {"charges": "0/-1", "above_valence_band_eV": 2.26, "below_conduction_band_eV": 3.17}, {"charges": "-1/-2", "above_valence_band_eV": 3.01, "below_conduction_band_eV": 2.42}]}, "ground_state": {"method": "r²SCAN", "program": "our DFT code", "energy_above_hull_meV_per_atom": 34, "magnetic_order": "none"}, "notes_on_the_results": {"notes": ["Charges from +3 to −3 were calculated, in a supercell of 75 atoms whose images lie 9.8 Å apart. There, at one mean-value k-point, away from Γ, VASP relaxed 37 defect structures with PBEsol, and then, with r²SCAN, the best at each charge that the defect held. A relaxation stops, often at its first step in the second functional, once it is predicted to gain under 4 meV more in the first or 8 meV in the second, and that gain is counted. One that runs out of steps may have up to 50 meV left. The size correction (after Kumagai and Oba) uses a static permittivity of 21 to 24 by axis. Of two sites it is on the one that is lowest at a charge of +3, by 0.67 eV in PBEsol. Its other charges were started only there, and on another site its levels may differ.", "VASP then ran HSE06 on seven of the defect's structures and on the perfect cell, with the atoms held. Those are the states that were stable in r²SCAN or might become so, with any other spin that lay lowest in PBEsol but that neither of the two could hold, and the hybrid hasn't tested any other charge. The valence-band top is the perfect cell's highest level, moved by r²SCAN's step from its k-point to the true top, and the gap of 5.4 eV is HSE06's by our DFT code.", "As the Fermi level rises through the gap, the defect's charge goes from +2 to 0, then −1, then −2. (+2/0) lies 0.62 eV above the valence-band top and 4.80 eV below the conduction-band bottom. It takes more than one electron at once, but there the charge +1 lies 0.10 eV higher, so near that a negative U isn't shown. (0/−1) lies 2.26 eV above the valence-band top and 3.17 eV below the conduction-band bottom. (−1/−2) lies 3.01 eV above the valence-band top and 2.42 eV below the conduction-band bottom.", "Counting from the valence-band top, the study from r²SCAN's energies, in the same gap, has (+3/+2) at 0.56 eV; (+2/+1) at 0.77 eV; (+1/0) at 0.89 eV; (0/−1) at 2.94 eV; (−1/−2) at 3.44 eV.", "At a charge of +2, with three unpaired electrons and 62% of the atoms' spin on one Mn, it has 6 O at 1.85 to 2.00 Å, where Zr had 6 O at 2.12 Å. At a charge of 0, with three unpaired electrons and 95% of the atoms' spin on one Mn, it has 6 O at 1.97 Å, where Zr had 6 O at 2.12 Å. At a charge of −1, with four unpaired electrons and 95% of the atoms' spin on one Mn, it has 6 O at 2.00 to 2.23 Å, where Zr had 6 O at 2.12 Å. At a charge of −2, with five unpaired electrons and 96% of the atoms' spin on one Mn, it has 6 O at 2.20 Å, where Zr had 6 O at 2.12 Å.", "In HSE06 some of the charge is in a band at a charge of −3, so that state is left out.", "At a charge of +1, HSE06 leaves a force of 2.6 eV/Å, net of any in the perfect cell, on an atom of a localised state that misses being stable by 0.10 eV, so that state might gain up to some tenths of an eV by relaxing.", "In r²SCAN another spin lay about as low at a charge of +2 and +1. The hybrid may not have been run with that spin, so such a charge may be more stable than it seems here.", "HSE06 often makes so wide a gap too narrow, by a few tenths of an eV or, in the widest, by over 2 eV, so levels may lie further from one edge or both than is given, and one just inside the true gap may be missed."]}, "run_times": {"this_property": ["Our DFT code, r²SCAN single point (25 atoms, 32 k-points): 13 s on 4 vCPUs (Intel Xeon Platinum 8259CL).", "Our DFT code, HSE06 single point with band energies (25 atoms, 25 k-points, bands at 4 k-points): 82 s on 16 vCPUs (AMD EPYC).", "Our DFT code, r²SCAN single point with band energies (25 atoms, 81 k-points, bands at 4 k-points): 16 s on 4 vCPUs (AMD EPYC).", "Our DFT code, r²SCAN DFPT Γ-point phonons, permittivity and Born charges with their ground state (25 atoms, 32 k-points, further k-points of its own for the field's response): 55 s on 16 vCPUs (Intel Xeon).", "pydefect, finite-size charge corrections, 49 runs: 1 to 3 s each on 4 vCPUs, summing to 1.9 min.", "Its runs, timed or not, include those on the perfect crystal, and the semilocal search for the defect's structures."]}}